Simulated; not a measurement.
{"formula": "Li2TcF7", "space_group": "C2/c", "property": "refractive index and optical absorption", "method": {"name": "r²SCAN by independent particles, moved to HSE06's gap, without excitons, local fields, phonons or spin–orbit coupling", "program": "dft", "known_error": "We have no test on magnets, and in our tests on 54 other crystals with direct gaps over 1.2 eV, it missed the refractive index measured below the gap by 3% on average."}, "notes": ["In a magnet one shift for all transitions is crude, and those within an ion's own shell, which colour many such crystals, are missing.", "The onsets share the error of HSE06's gap. In our one test on a magnet of a 4d or 5d metal HSE06's gap was about 2 eV wider than the measured one, and in 44 magnetic insulators of 3d metals it missed by 0.7 eV on average.", "The remaining notes are on the crystal's structure and ground state.", "r²SCAN can choose the wrong magnetic order, or give one to a crystal that really has none."], "caution": "The crystal's structure or ground state is in some doubt; see the notes after the results.", "structure": {"cell": {"a": 9.247, "b": 6.208, "c": 9.269, "beta": 114.57}, "sites": [["Li", "8f", 0.0804, 0.2037, 0.1152], ["Tc", "4e", 0, 0.6865, 0.25], ["F", "4e", 0, 0.3683, 0.25], ["F", "8f", 0.0318, 0.0596, 0.8838], ["F", "8f", 0.1078, 0.404, 0.9658], ["F", "8f", 0.2047, 0.3221, 0.744]], "relaxed_in": "r²SCAN", "starting_structure": "a calculated one from the Alexandria database"}, "values": {"refractive_index_at_long_wavelengths": 1.59, "electronic_permittivity": 2.52, "refractive_index_at_589_nm": 1.61, "refractive_index_at_589_nm_by_polarisation": {"at 3° from a": 1.57, "along b": 1.61, "nearly perpendicular to the ab plane": 1.64}, "birefringence_at_long_wavelengths": 0.068, "birefringence_at_589_nm": 0.072, "abbe_number": 38, "onset_of_direct_absorption_at_1_per_μm_eV": 3.96, "onset_above_band_gap_eV": 0.16, "onset_of_direct_absorption_at_10_per_μm_eV": 6.25, "direct_absorption_at_589_nm_per_μm": 0, "efficiency_of_an_ideal_solar_cell_0.5_μm_thick_by_direct_absorption_percent": 0.1}, "ground_state": {"method": "r²SCAN", "program": "dft", "energy_above_hull_meV_per_atom": 29, "magnetic_order": "antiferromagnetic"}, "notes_on_the_results": {"notes": ["Every transition is moved up by 1.61 eV, which makes the least direct gap 3.82 eV, as in HSE06. The band gap in HSE06 is 3.80 eV, and without phonons nothing is absorbed between the two.", "The transition across r²SCAN's least direct gap is forbidden or nearly so: its Kane energy 2|p|²/m is under 0.01 eV. No transition at that point up to 3.0 eV higher has a mean Kane energy of 1 eV.", "Some polarisation reaches 1 per μm at 3.92 eV, and each has done so by 4.18 eV. But they don't all reach it at once until 6.19 eV.", "Up to 11 eV, the mean ε₂, smoothed by 0.1 eV, has peaks of 0.16 at 4.0 eV, 2.7 at 7.1 eV, 3.6 at 9.2 eV and 2.8 at 10.8 eV.", "The remaining notes are on the crystal's structure and ground state.", "Without a U, the gap in r²SCAN of a compound with moments on an open d shell can be several times too narrow."]}, "run_times": {"this_property": ["HSE06 single point with band energies (40 atoms, 18 k-points, bands at 6 k-points, spin-polarised): 90 s on 16 vCPUs (Intel Xeon).", "r²SCAN single point with independent-particle optics (40 atoms, 90 k-points, 269 bands, k·p interpolation between the k-points, spin-polarised): 53 s on 16 vCPUs (AMD EPYC).", "r²SCAN single point with independent-particle optics (40 atoms, 90 k-points, 1 k-point for the optics, 75 empty bands, spin-polarised): 24 s on 16 vCPUs (AMD EPYC).", "Together these used 45 vCPU-minutes."]}}